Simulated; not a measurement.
{"formula": "Eu2F5", "space_group": "C2/c", "property": "band gap", "method": {"name": "HSE06, without phonons or spin–orbit coupling", "program": "dft", "known_error": "We have no test on trivalent europium, whose empty 4f level may set the gap, and in our tests on three chalcogenides of divalent europium, whose gaps start from 4f levels, HSE06 was 1 to 1.5 eV narrower than the measured gap."}, "notes": ["HSE06 with spin–orbit coupling isn't set up here for magnets.", "Spin–orbit coupling, which is left out, splits a partly filled f shell, and may change this gap markedly.", "The remaining notes are on the crystal's structure and ground state.", "r²SCAN can make the volume of a compound of divalent Eu 5% too small. It also binds trivalent Eu too weakly, by about 0.6 eV for each Eu atom beyond its usual error, in our test against measurement.", "r²SCAN can choose the wrong magnetic order in a metal."], "caution": "The crystal's structure or ground state is in some doubt; see the notes after the results.", "values": {"band_gap_eV": 0.21, "gap_type": "direct", "valence_top_at": "Γ", "conduction_bottom_at": "Γ", "least_direct_gap_eV": 0.21, "band_gap_with_spin_orbit_eV": null}, "structure": {"cell": {"a": 12.888, "b": 5.043, "c": 6.338, "beta": 100.46}, "sites": [["Eu", "8f", 0.1139, 0.2216, 0.0898], ["F", "4e", 0, 0.9097, 0.25], ["F", "8f", 0.0796, 0.3569, 0.4308], ["F", "8f", 0.2177, 0.0762, 0.835]], "relaxed_in": "r²SCAN", "starting_structure": "a guess, made by putting other elements into another crystal's structure, and relaxing or resizing it with learned potentials"}, "ground_state": {"method": "r²SCAN", "program": "dft", "energy_above_hull_meV_per_atom": 23, "band_gap_eV": 0.0, "magnetic_order": "ferromagnetic", "kind_of_order_is_decided_in_this_method": false}, "notes_on_the_results": {"notes": ["Both edges belong to the majority spin.", "The remaining notes are on the crystal's structure and ground state.", "The crystal lies 23 meV per atom above another structure of this formula, one from our own calculations in space group C2/c too but with its atoms arranged differently.", "Its Eu has a moment of about 6 μB, which marks it as trivalent, or nearly so. The real trivalent ion has no moment in its ground state, since its orbital moment, which is left out here, cancels its spin. r²SCAN also puts its one empty majority-spin 4f level at or just above the Fermi level, which closes any real gap or makes it far too narrow.", "The magnetic order is undecided, since the lowest states are too close to rank with confidence.", "r²SCAN puts europium's filled 4f states too high, which often closes a gap, and then makes its magnetic order unreliable. In that functional the crystal's electrons nearly fill whole bands, so the real one may well be a semiconductor."]}, "run_times": {"this_property": ["HSE06 single point with band energies, 3 runs (14 atoms, 100 k-points, spin-polarised): from 18 min (bands at 5 k-points) to 24 min (bands at 9 k-points) on 16 vCPUs (AMD EPYC), summing to 61 min.", "PBEsol+U single point, 2 runs (14 atoms, 15 k-points, spin-polarised): 9 to 12 s each on 4 vCPUs (AMD EPYC).", "PBEsol+U search for the lowest filling of the orbitals (14 atoms, 15 k-points, spin-polarised, light settings): 2.5 min on 4 vCPUs (AMD EPYC).", "Together these used 17 vCPU-hours."]}}